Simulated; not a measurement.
{"formula": "HgCrO4", "space_group": "P2_1/c", "property": "effective masses", "method": {"name": "r²SCAN without spin–orbit coupling or phonons, as the bare bands' conductivity masses, averaged over each edge's carriers at 300 K", "program": "The DFT code and BoltzTraP2 26.3.1", "known_error": "In our tests against HSE06 with spin–orbit coupling, r²SCAN's mean masses were 8% off for the electrons of 12 semiconductors and 13% off for the holes of nine, which were mostly too light."}, "notes": ["A carrier's mass is the harmonic mean over directions.", "The distance to the next band is the least at one k-point, among the states within 0.1 eV of the edge.", "Spin–orbit coupling on its heavy atoms can change the masses markedly.", "Coordinates of k are in the reciprocal axes of the conventional cell.", "The remaining notes are on the crystal's structure and ground state.", "The gap in r²SCAN is typically 20 to 30% too narrow, by our tests."], "values": {"electron_mass_mₑ": 3.0, "electron_masses_by_direction_mₑ": {"at 10° from a": 1.3, "along b": 5.7, "at 10° from the normal to the ab plane": 14}, "electron_density_of_states_mass_mₑ": 6.1, "effective_density_of_conduction_states_at_300_K_per_cm3": 3.8e+20, "conduction_bottom_at": "zone-boundary point k = (0.5, 0, 0)", "distance_to_the_next_conduction_band_eV": 0.0, "hole_mass_mₑ": 1.9, "hole_masses_by_direction_mₑ": {"at 4° from a": 0.97, "along b": 2.1, "at 4° from the normal to the ab plane": 17}, "hole_density_of_states_mass_mₑ": 3.9, "effective_density_of_valence_states_at_300_K_per_cm3": 1.9e+20, "valence_top_at": "near k = (0.48, 0, −0.25)", "distance_to_the_next_valence_band_eV": 0.0}, "structure": {"cell": {"a": 5.502, "b": 8.553, "c": 8.868, "beta": 123.84}, "sites": [["Hg", "4e", 0.0898, 0.0376, 0.3372], ["Cr", "4e", 0.386, 0.6885, 0.6628], ["O", "4e", 0.1991, 0.6417, 0.1083], ["O", "4e", 0.2294, 0.5723, 0.4929], ["O", "4e", 0.2819, 0.2212, 0.7782], ["O", "4e", 0.4003, 0.6089, 0.841]], "relaxed_in": "r²SCAN", "starting_structure": "a calculated one from the Materials Project"}, "ground_state": {"method": "r²SCAN", "program": "dft", "energy_above_hull_meV_per_atom": 0, "magnetic_order": "none"}, "notes_on_the_results": {"notes": ["The valence band comes within 0.02 eV of its top at the zone-boundary point k = (0.5, 0, 0) too."]}, "run_times": {"this_property": ["r²SCAN single point with band energies, 6 runs (24 atoms, 36 k-points): from 7 s (bands at 24 k-points) to 26 s (bands at 320 k-points) on 16 vCPUs (AMD EPYC), summing to 1.8 min.", "r²SCAN single point with band energies (24 atoms, 36 k-points, bands at 1 k-point): 10 s on 4 vCPUs (AMD EPYC).", "BoltzTraP2, band interpolation and Boltzmann transport (24 atoms, 8 bands, 536 irreducible k-points): 18 s on 4 vCPUs (Intel Xeon).", "Together these used 31 vCPU-minutes."]}}